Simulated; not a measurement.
{"formula": "MnGa2Br6Cl2", "space_group": "C2/m", "property": "orbital make-up of the electronic states", "method": {"name": "r²SCAN+U+rVV10 (U = 1.7 eV on Mn), with Löwdin's projections of the states", "program": "our DFT code", "known_error": "In our tests on eleven compounds of Cr to Ni, VASP's U, which acts on other orbitals than our DFT code's, gave the d states 1 to 9 points more of the valence edge, in one made the lowest empty state another band's, and moved the d states' centre up by up to 0.4 eV and the anion's p down by up to 0.6 in the five where those were compared, while another choice of orbitals often changes a share by 10 to 60% of itself."}, "notes": ["Our DFT code projects the states on free atoms' orbitals, made orthogonal by Löwdin's method, and our own script averages over energy, so counts and shares are approximate.", "A shell's centre is the mean energy of the middle 80% of its filled states, over all its element's atoms, and its marks are the means around their 10% and 90% points. Its count includes its share of the bonds, so a formally empty shell has one too.", "The U lowers the filled states of the shell that it acts on and raises the empty ones, so these figures depend on its size.", "The shares of the highest filled and the lowest empty state are means over any states that are degenerate with them. Those within 0.3 eV can differ, since a flatter band nearby can outweigh that state.", "The rest of the states lies in shells that aren't named, such as most elements' outer s, or in no orbital, as between the atoms. Most metals' empty p shells aren't projected on, so their neighbours' counts and shares take in part of that weight.", "These states are calculated without spin–orbit coupling, which would split Br 4p.", "The remaining notes are on the crystal's structure and ground state.", "In our tests on five chlorides and bromides, the gap in r²SCAN with a U was up to 1.5 eV too narrow.", "r²SCAN+U+rVV10 can choose the wrong magnetic order, or give one to a crystal that really has none."], "values": {"filled_shells": {"Mn 3d": {"electrons_per_atom": 5.2, "centre_eV": -3.1, "lower_mark_eV": -4.0, "upper_mark_eV": -1.0}, "Ga 4s": {"electrons_per_atom": 0.9, "centre_eV": -7.58, "lower_mark_eV": -14.8, "upper_mark_eV": -4.9}, "Ga 4p": {"electrons_per_atom": 1.6, "centre_eV": null, "lower_mark_eV": null, "upper_mark_eV": -1.9}, "Br 4p": {"electrons_per_atom": 5.3, "centre_eV": -1.62, "lower_mark_eV": -3.8, "upper_mark_eV": -0.4}, "Cl 3p": {"electrons_per_atom": 5.5, "centre_eV": -2.45, "lower_mark_eV": -4.8, "upper_mark_eV": -1.0}}, "shares_within_0.3_eV_of_the_valence_band_top_percent": {"Br 4p": 79, "Mn 3d": 14, "Cl 3p": 6, "the rest": 1}, "shares_within_0.3_eV_of_the_conduction_band_bottom_percent": {"Ga 4s": 40, "Br 4p": 25, "Mn 3d": 16, "Cl 3p": 6, "Ga 4p": 1, "the rest": 12}, "shares_of_the_highest_filled_state_percent": {"Br 4p": 80, "Mn 3d": 16, "Cl 3p": 3, "the rest": 1}, "shares_of_the_lowest_empty_state_percent": {"Ga 4s": 43, "Br 4p": 26, "Mn 3d": 8, "Cl 3p": 5, "Ga 4p": 1, "the rest": 17}}, "structure": {"cell": {"a": 12.182, "b": 8.9, "c": 6.09, "beta": 96.43}, "sites": [["Mn", "2a", 0, 0, 0], ["Ga", "4i", 0.1989, 0, 0.6393], ["Br", "4i", 0.3835, 0, 0.7519], ["Br", "8j", 0.1017, 0.2056, 0.7689], ["Cl", "4i", 0.1781, 0, 0.2723]], "relaxed_in": "r²SCAN+U+rVV10 (U = 1.7 eV on Mn)", "starting_structure": "a calculated one from the Open Quantum Materials Database"}, "ground_state": {"method": "r²SCAN+U+rVV10", "program": "our DFT code", "energy_above_hull_meV_per_atom": 0, "magnetic_order": "antiferromagnetic"}, "notes_on_the_results": {"notes": ["Part of Ga 4p lies far down, among the s bands, which pull its lower mark down to −14.8 eV, and can pull its centre too, which comes out at −6.65 eV, so neither is given as a value.", "Energies are from the valence-band top, and states are counted down to −12 eV, or −17 for Ga 4s, Ga 4p, Br 4p and Cl 3p. A shell may have gaps between its marks, so its centre is a mean and needn't be a level. Weight in a distant band can pull a mark far out, and the centre too."]}, "run_times": {"this_property": ["Our DFT code, r²SCAN+U+rVV10 single point with density of states (22 atoms, 4×4×4 k-mesh, 8×8×8 k-mesh for the density of states, spin-polarised): 8.9 min on 16 vCPUs (Intel Xeon)."]}}